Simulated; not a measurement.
{"material": "amorphous Al₀.₆B₀.₄O₁.₀₉N₀.₂₇ on 4H-SiC", "family": "amorphous insulators on GaN and silicon carbide", "design": {"channel": "4H-SiC", "host": "Al", "guest": "B", "share": 0.4, "nitrogen": 0.2}, "what": "one cell of amorphous Al₀.₆B₀.₄O₁.₀₉N₀.₂₇", "formula": "Al33B22N15O60", "method": "Quenched from the melt with the learned potential PET-MAD, which also gave the vibrations, and relaxed with its cell in r²SCAN (our DFT code). The gap with vibrations is from one snapshot, so its difference from the gap at rest is noisy. A gap is at Γ. It passes over one filled level for every 20 anions, and up to as many empty ones that are spread over fewer than ten atoms. The optical permittivity is from r²SCAN in VASP.", "check_against_measurements": {"summary": "Barriers for holes were compared with 18 photoemission values from three groups, mostly of simple oxides on GaN. A change of insulator within one group's values was 0.63 eV off, against 1.03 eV for predicting no change, but among the metal oxides alone it was hardly better than predicting no change. Barriers for electrons failed the same check (1.6 eV off, no better than no change), and oxynitrides, the interface's own dipole and the other properties are unchecked.", "properties": {"barrier for holes": {"bar": "missed, with an error in a change of 0.63 eV, where 0.5 was allowed and predicting no change gives 1.03", "least_change_taken_as_resolved": "0.65 eV"}}, "failed": {"barrier for electrons": "an error in a change of 1.63 eV, against a bar of 0.50 and 1.60 for predicting no change"}}, "known_limit": "Against 12 measured cases on GaN and SiC, ten of this method's conduction edges were within about 0.8 eV, as often high as low. MgO's was about 3 eV too low, and that of an oxide of Al and Ti 1.5 eV too high. So a change in the barrier for electrons between insulators was no better than predicting none.", "caveats": ["By our own rule, a cell is partly crystallised if its cations' strongest Bragg peak is over half a perfect crystal's. Glassy ones have 0.15 to 0.4 of it, and some lie between.", "The hybrid's gaps of these glasses can miss those of real films by about 2 eV either way. Silica's is 9.9 eV against a measured 8.9 (Afanas'ev and Stesmans, 2000), and MgO's barriers on GaN are 2.3 eV for holes and 0.1 for electrons, against a measured 1.2 and 2.8 (Supardan and colleagues, 2019)."], "quench_ps": 14.1, "partly_crystallised": false, "density_g_cm3": 2.416, "optical_permittivity_zz": 2.658, "gap_ev": {"r2scan": 4.427, "hse06": 5.337, "dielectric_dependent_pbe0": 7.2, "dielectric_dependent_pbe0_with_vibrations": 7.101}, "cations": {"Al": {"anions_around": 4.333, "median_bond_angstrom": 1.822}, "B": {"anions_around": 2.864, "median_bond_angstrom": 1.396}}, "largest_force_left_ev_angstrom": 0.019, "structure_from_learned_potential": {"lattice_angstrom": [[11.696, 0.0, 0.0], [0.0, 11.696, 0.0], [0.0, 0.0, 11.696]], "sites_fractional": [["Al", 0.2908, 0.8338, 0.6098], ["B", 0.6567, 0.5943, 0.0094], ["Al", 0.5661, 0.7855, 0.2166], ["O", 0.0183, 0.1433, 0.8851], ["O", 0.1969, 0.1943, 0.5111], ["B", 0.9423, 0.5317, 0.1916], ["Al", 0.8803, 0.4581, 0.6528], ["O", 0.3093, 0.0198, 0.3473], ["B", 0.0833, 0.4112, 0.5661], ["B", 0.0101, 0.6149, 0.6013], ["O", 0.3707, 0.2505, 0.5997], ["B", 0.3569, 0.8251, 0.136], ["O", 0.5186, 0.8622, 0.3533], ["O", 0.2423, 0.5313, 0.1195], ["B", 0.5381, 0.5803, 0.1922], ["O", 0.6988, 0.8904, 0.9374], ["Al", 0.6898, 0.1794, 0.8223], ["O", 0.5078, 0.3129, 0.9896], ["N", 0.5187, 0.5762, 0.4959], ["O", 0.1536, 0.8376, 0.6512], ["O", 0.3035, 0.3171, 0.1295], ["N", 0.9539, 0.1574, 0.1023], ["B", 0.4621, 0.2995, 0.6484], ["Al", 0.4435, 0.6644, 0.0001], ["B", 0.0735, 0.9406, 0.1951], ["N", 0.723, 0.3123, 0.1516], ["O", 0.7471, 0.9542, 0.5629], ["Al", 0.7032, 0.826, 0.6319], ["O", 0.7509, 0.191, 0.9627], ["B", 0.4176, 0.8168, 0.7983], ["N", 0.1982, 0.3754, 0.6061], ["O", 0.9604, 0.8233, 0.4636], ["Al", 0.9284, 0.2693, 0.4705], ["O", 0.2733, 0.347, 0.8825], ["O", 0.9491, 0.529, 0.0806], ["O", 0.0196, 0.878, 0.2772], ["Al", 0.407, 0.9356, 0.4433], ["O", 0.4681, 0.859, 0.1327], ["N", 0.558, 0.5586, 0.7159], ["O", 0.4911, 0.4684, 0.1753], ["O", 0.6746, 0.4759, 0.0152], ["O", 0.3707, 0.7498, 0.7112], ["Al", 0.8949, 0.6842, 0.7837], ["B", 0.542, 0.5666, 0.6049], ["O", 0.9036, 0.3697, 0.9428], ["O", 0.6946, 0.3344, 0.8208], ["B", 0.2916, 0.9738, 0.8452], ["Al", 0.507, 0.7252, 0.4406], ["Al", 0.8181, 0.077, 0.6014], ["B", 0.8004, 0.9235, 0.9275], ["Al", 0.6389, 0.7758, 0.8498], ["Al", 0.0414, 0.166, 0.2384], ["B", 0.2267, 0.6469, 0.1054], ["O", 0.8779, 0.7531, 0.1141], ["O", 0.0914, 0.9669, 0.4536], ["B", 0.5695, 0.5334, 0.3915], ["O", 0.306, 0.977, 0.5551], ["B", 0.7968, 0.7981, 0.1666], ["O", 0.4714, 0.3485, 0.756], ["O", 0.2837, 0.4499, 0.3325], ["Al", 0.9702, 0.5171, 0.9284], ["O", 0.9547, 0.9996, 0.6516], ["O", 0.7504, 0.0367, 0.1509], ["Al", 0.5833, 0.3713, 0.0977], ["Al", 0.9908, 0.256, 0.9838], ["O", 0.9788, 0.7142, 0.6592], ["O", 0.7705, 0.7569, 0.7457], ["N", 0.9075, 0.9537, 0.908], ["Al", 0.7886, 0.1714, 0.11], ["Al", 0.749, 0.4062, 0.276], ["O", 0.1213, 0.6928, 0.103], ["Al", 0.5152, 0.9975, 0.6963], ["Al", 0.3385, 0.448, 0.1969], ["N", 0.6326, 0.4312, 0.3771], ["O", 0.5963, 0.871, 0.7262], ["N", 0.4822, 0.7466, 0.8743], ["O", 0.974, 0.3468, 0.6054], ["O", 0.0461, 0.9108, 0.0817], ["B", 0.249, 0.9903, 0.2479], ["O", 0.7409, 0.4273, 0.6179], ["B", 0.0231, 0.8907, 0.3948], ["O", 0.3741, 0.7879, 0.4869], ["Al", 0.0245, 0.8686, 0.5947], ["Al", 0.1428, 0.4233, 0.3171], ["N", 0.3288, 0.7151, 0.0911], ["B", 0.1917, 0.3089, 0.1223], ["B", 0.1768, 0.3869, 0.922], ["O", 0.8417, 0.3749, 0.4005], ["O", 0.2751, 0.8939, 0.1881], ["Al", 0.4154, 0.3801, 0.896], ["O", 0.5771, 0.1161, 0.7555], ["O", 0.8104, 0.1251, 0.7456], ["Al", 0.6365, 0.9308, 0.4512], ["Al", 0.9364, 0.0572, 0.7912], ["O", 0.9715, 0.6836, 0.9133], ["Al", 0.9316, 0.5021, 0.3951], ["N", 0.1404, 0.043, 0.2197], ["Al", 0.6918, 0.3412, 0.5008], ["O", 0.2024, 0.9967, 0.8981], ["O", 0.5674, 0.3142, 0.5932], ["O", 0.6389, 0.7804, 0.5052], ["O", 0.0564, 0.4045, 0.4401], ["Al", 0.2113, 0.0545, 0.4706], ["O", 0.8406, 0.5328, 0.259], ["O", 0.3021, 0.5383, 0.7057], ["Al", 0.6183, 0.4094, 0.7166], ["O", 0.795, 0.2067, 0.525], ["O", 0.915, 0.5669, 0.5339], ["O", 0.0315, 0.5249, 0.2742], ["O", 0.8926, 0.5314, 0.7833], ["N", 0.3884, 0.9402, 0.7886], ["B", 0.7181, 0.9745, 0.2408], ["O", 0.1064, 0.4689, 0.8882], ["O", 0.1286, 0.3154, 0.0195], ["N", 0.7111, 0.8463, 0.2212], ["Al", 0.7551, 0.3514, 0.9613], ["O", 0.7017, 0.6561, 0.9256], ["O", 0.9793, 0.178, 0.3696], ["Al", 0.008, 0.0355, 0.0024], ["O", 0.6937, 0.0163, 0.3443], ["B", 0.2562, 0.2731, 0.5743], ["O", 0.1212, 0.3008, 0.2207], ["N", 0.0979, 0.5343, 0.6136], ["Al", 0.416, 0.609, 0.7768], ["O", 0.5209, 0.9898, 0.5362], ["N", 0.5764, 0.6446, 0.0943], ["B", 0.2143, 0.4908, 0.6535], ["Al", 0.0099, 0.7585, 0.0404], ["N", 0.5476, 0.6292, 0.3022], ["O", 0.4183, 0.5346, 0.9152]]}, "structure_after_r2scan": {"lattice_angstrom": [[11.761, 0.433, -0.203], [0.433, 11.504, -0.416], [-0.203, -0.416, 11.71]], "sites_fractional": [["Al", 0.2889, 0.8127, 0.5955], ["B", 0.6499, 0.6086, 0.0237], ["Al", 0.5512, 0.8166, 0.2014], ["O", 0.0216, 0.1401, 0.8687], ["O", 0.193, 0.1878, 0.5438], ["B", 0.93, 0.5344, 0.1899], ["Al", 0.8801, 0.4582, 0.6427], ["O", 0.3025, 0.022, 0.3682], ["B", 0.0922, 0.4169, 0.5628], ["B", 0.0001, 0.6198, 0.6024], ["O", 0.3791, 0.2398, 0.6021], ["B", 0.3329, 0.817, 0.1487], ["O", 0.5179, 0.8581, 0.3517], ["O", 0.2533, 0.5187, 0.0942], ["B", 0.5385, 0.5818, 0.1985], ["O", 0.712, 0.909, 0.9338], ["Al", 0.6821, 0.1812, 0.8241], ["O", 0.5162, 0.3127, 0.9773], ["N", 0.5246, 0.5627, 0.4983], ["O", 0.1508, 0.8006, 0.6152], ["O", 0.3169, 0.3007, 0.1284], ["N", 0.9708, 0.1538, 0.0897], ["B", 0.4697, 0.2935, 0.6476], ["Al", 0.4374, 0.6766, 0.0012], ["B", 0.0773, 0.9347, 0.1872], ["N", 0.7362, 0.3204, 0.1359], ["O", 0.7373, 0.9489, 0.5726], ["Al", 0.6919, 0.8275, 0.6421], ["O", 0.7598, 0.182, 0.957], ["B", 0.4125, 0.8323, 0.8079], ["N", 0.2079, 0.3833, 0.6103], ["O", 0.9587, 0.8239, 0.4435], ["Al", 0.9351, 0.2586, 0.464], ["O", 0.2819, 0.349, 0.8836], ["O", 0.9284, 0.5433, 0.0789], ["O", 0.0199, 0.8814, 0.2656], ["Al", 0.401, 0.9276, 0.4528], ["O", 0.4305, 0.8715, 0.1302], ["N", 0.563, 0.5662, 0.7197], ["O", 0.4912, 0.4721, 0.1644], ["O", 0.6694, 0.4878, 0.0175], ["O", 0.3734, 0.7638, 0.7136], ["Al", 0.8933, 0.6889, 0.7848], ["B", 0.547, 0.5667, 0.6079], ["O", 0.9062, 0.3689, 0.941], ["O", 0.695, 0.3369, 0.8265], ["B", 0.2818, 0.9863, 0.8714], ["Al", 0.5191, 0.7116, 0.435], ["Al", 0.8153, 0.0704, 0.5912], ["B", 0.8133, 0.9304, 0.9147], ["Al", 0.6349, 0.7861, 0.8604], ["Al", 0.0567, 0.1649, 0.2293], ["B", 0.2226, 0.6359, 0.0966], ["O", 0.8697, 0.7789, 0.1089], ["O", 0.0914, 0.9608, 0.4507], ["B", 0.5747, 0.5105, 0.394], ["O", 0.2988, 0.9626, 0.5698], ["B", 0.7793, 0.8258, 0.147], ["O", 0.4743, 0.3612, 0.749], ["O", 0.2872, 0.4637, 0.3177], ["Al", 0.9625, 0.516, 0.9277], ["O", 0.9528, 0.9965, 0.641], ["O", 0.7682, 0.0676, 0.1916], ["Al", 0.59, 0.3756, 0.0874], ["Al", 0.001, 0.2526, 0.9774], ["O", 0.9618, 0.7274, 0.6588], ["O", 0.758, 0.7535, 0.7554], ["N", 0.9188, 0.9504, 0.8898], ["Al", 0.8066, 0.1693, 0.1031], ["Al", 0.756, 0.4012, 0.2763], ["O", 0.1134, 0.6754, 0.1114], ["Al", 0.4966, 0.006, 0.7047], ["Al", 0.3449, 0.4423, 0.1854], ["N", 0.6397, 0.4024, 0.3767], ["O", 0.5822, 0.8766, 0.7356], ["N", 0.4781, 0.7614, 0.8847], ["O", 0.9845, 0.3484, 0.5901], ["O", 0.0513, 0.901, 0.0725], ["B", 0.2447, 0.9757, 0.2712], ["O", 0.7429, 0.4153, 0.6174], ["B", 0.0233, 0.8897, 0.384], ["O", 0.3831, 0.7762, 0.4794], ["Al", 0.0175, 0.8558, 0.5831], ["Al", 0.1507, 0.4282, 0.3123], ["N", 0.3114, 0.7137, 0.0828], ["B", 0.2057, 0.2957, 0.1183], ["B", 0.1815, 0.3823, 0.9248], ["O", 0.864, 0.3679, 0.3841], ["O", 0.2693, 0.8585, 0.242], ["Al", 0.4194, 0.3881, 0.89], ["O", 0.5626, 0.1243, 0.7633], ["O", 0.7983, 0.1267, 0.7347], ["Al", 0.6284, 0.9271, 0.4572], ["Al", 0.9284, 0.0594, 0.7829], ["O", 0.9683, 0.6818, 0.9156], ["Al", 0.9381, 0.4983, 0.3907], ["N", 0.1498, 0.0299, 0.2143], ["Al", 0.6888, 0.3207, 0.5017], ["O", 0.1913, 0.9984, 0.9283], ["O", 0.5742, 0.2993, 0.5943], ["O", 0.6381, 0.7754, 0.5092], ["O", 0.0752, 0.4199, 0.4372], ["Al", 0.2019, 0.0483, 0.488], ["O", 0.8345, 0.5338, 0.2618], ["O", 0.298, 0.5592, 0.7092], ["Al", 0.6234, 0.4105, 0.718], ["O", 0.8055, 0.1976, 0.5108], ["O", 0.9079, 0.5673, 0.533], ["O", 0.0262, 0.5193, 0.2658], ["O", 0.891, 0.533, 0.7779], ["N", 0.3766, 0.9595, 0.8115], ["B", 0.7135, 0.9975, 0.2539], ["O", 0.1005, 0.4607, 0.8941], ["O", 0.1416, 0.3034, 0.0139], ["N", 0.6887, 0.879, 0.1972], ["Al", 0.7623, 0.3531, 0.9673], ["O", 0.6941, 0.6755, 0.9514], ["O", 0.0075, 0.1727, 0.3648], ["Al", 0.0391, 0.0236, 0.981], ["O", 0.6822, 0.0197, 0.3631], ["B", 0.2617, 0.2705, 0.5886], ["O", 0.137, 0.2948, 0.2158], ["N", 0.0927, 0.5421, 0.6211], ["Al", 0.4187, 0.6188, 0.7772], ["O", 0.5101, 0.9887, 0.5446], ["N", 0.5643, 0.6602, 0.1109], ["B", 0.2137, 0.503, 0.6587], ["Al", 0.0045, 0.7523, 0.0484], ["N", 0.5608, 0.6051, 0.313], ["O", 0.4247, 0.5444, 0.9105]]}, "run_times": ["r²SCAN and HSE06 on the channel's crystal in our DFT code (8 atoms): 8 s on 16 vCPUs (Intel Xeon).", "melt, quench and vibrations of the glass with PET-MAD, 6 runs (130 atoms): 1,960 to 3,435 s each on 4 vCPUs (AMD EPYC).", "r²SCAN relaxation of the glass in our DFT code, 6 runs (130 atoms): 309 to 910 s each on 16 vCPUs (Intel Xeon).", "levels of the glass in our DFT code, once with HSE06 and twice with dielectric-dependent PBE0, 6 runs (130 atoms): 255 to 357 s each on 16 vCPUs (Intel Xeon).", "melt and quench of the insulator on the channel with PET-MAD, 10 runs (302 atoms): 657 to 2,088 s each on 16 vCPUs (AMD EPYC, Intel Xeon).", "r²SCAN relaxation of the stack in our DFT code, 10 runs (398 atoms): 173 to 529 s each on 16 vCPUs (Intel Xeon)."]}